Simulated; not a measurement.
{"formula": "Y2Au4Ga3Al", "space_group": "P-4m2", "property": "relaxed structure and formation energy", "method": {"name": "r²SCAN", "program": "our DFT code", "known_error": "On alloys and other crystals with few anions or none in our tests, it missed measured formation enthalpies by 0.05 eV per atom and volumes by 1.5% on average. Its competing phases and elements may have used any of our builds. Put on one zero, their energies agreed within 0.13 meV per atom in nine of ten, but about one magnetic run in fifty ended in another state."}, "notes": ["A learned potential took the relaxation's first steps, and DFT finished it. No distortion of lower symmetry was looked for, except any that an order of spins or orbitals brings, so the crystal may be unstable against one.", "The values with spin–orbit coupling rest on a further run, with no atom moved. All the others leave it out. In our tests on six compounds, our DFT code and VASP differed by 0.01 eV per atom on average in the coupling's effect on the formation energy.", "The hull is built from a list of measured and predicted phases of these elements, in the same method. Most of those were relaxed by a learned potential and then loosely by DFT, which in a few left the potential's cell as it was.", "In our tests the cohesive energies of 22 transition metals missed by 0.4 eV per atom on average, and a compound carries its elements' errors in proportion.", "The states at the Fermi level are averaged over about 0.1 eV.", "A label such as Au1 counts that element's sites, in the structure's order.", "The formation energy is relative to hcp Y (ferromagnetic in r²SCAN, unlike the real metal; the moments lower that metal by about 40 meV per Y atom), fcc Au, α-Ga and fcc Al.", "Our list of phases has no other structure of this formula, so none was compared."], "structure": {"cell": {"a": 4.277, "c": 10.676}, "sites": [["Y", "2g", 0, 0.5, 0.2454], ["Au", "1a", 0, 0, 0], ["Au", "1b", 0.5, 0.5, 0], ["Au", "2g", 0, 0.5, 0.6336], ["Ga", "1c", 0.5, 0.5, 0.5], ["Ga", "2g", 0, 0.5, 0.8643], ["Al", "1d", 0, 0, 0.5]], "relaxed_in": "r²SCAN", "before_relaxation": {"source": "a calculated one from the Alexandria database", "space_group": "P-4m2", "cell": {"a": 4.337, "c": 10.661}, "sites": [["Y", "2g", 0, 0.5, 0.2453], ["Au", "1a", 0, 0, 0], ["Au", "1b", 0.5, 0.5, 0], ["Au", "2g", 0, 0.5, 0.6321], ["Ga", "1c", 0.5, 0.5, 0.5], ["Ga", "2g", 0, 0.5, 0.8644], ["Al", "1d", 0, 0, 0.5]]}}, "values": {"formation_energy_eV_per_atom": -0.702, "energy_above_hull_meV_per_atom": 1, "cohesive_energy_eV_per_atom": 4.11, "band_gap_eV": 0.0, "states_at_fermi_level_per_eV_per_atom": 0.43, "unenhanced_sommerfeld_coefficient_mJ_per_K2_per_mol_of_atoms": 1.02, "density_g_per_cm3": 10.22, "volume_Å3_per_atom": 19.53, "magnetic_order": "none", "formation_energy_with_spin_orbit_eV_per_atom": -0.73, "band_gap_with_spin_orbit_eV": 0.0, "states_at_fermi_level_with_spin_orbit_per_eV_per_atom": 0.43, "dimensions_of_bonding": 3, "is_polar": false, "nearest_neighbours_Å": {"Au–Ga": 2.46, "Au–Al": 2.57, "Y–Ga": 3.24}, "neighbours": {"Y": "6 Ga (4 at 3.24 and 2 at 3.46 Å), 8 Au (4 at 3.29 and 4 at 3.38 Å) and 2 Al at 3.46 Å", "Au1 and Au2": "4 Ga at 2.58 Å, 4 Au at 3.02 Å and 4 Y at 3.38 Å [distorted cuboctahedron]", "Au3": "3 Ga (1 at 2.46 and 2 at 2.57 Å), 2 Al at 2.57 Å and 4 Y at 3.29 Å", "Ga1": "4 Au at 2.57 Å, 4 Al at 3.02 Å and 4 Y at 3.46 Å [distorted cuboctahedron]", "Ga2": "5 Au (1 at 2.46 and 4 at 2.58 Å) and 4 Y at 3.24 Å", "Al": "4 Au at 2.57 Å, 4 Ga at 3.02 Å and 4 Y at 3.46 Å [distorted cuboctahedron]"}, "lowest_mixture_of_other_formulas": [{"formula": "YAu2Ga2", "space_group": "P4/nmm", "share_of_atoms": 0.5, "formation_energy_eV_per_atom": -0.667, "structure_is_from": "OQMD"}, {"formula": "YAu2GaAl", "space_group": "P4/nmm", "share_of_atoms": 0.5, "formation_energy_eV_per_atom": -0.738, "structure_is_from": "OQMD"}], "energy_above_that_mixture_meV_per_atom": 1}, "notes_on_the_results": {"notes": ["The relaxed crystal is itself among the listed phases, one from Alexandria.", "No lower state came from starting with parallel or opposed spins."]}, "run_times": {"relaxation_and_ground_state": ["The learned potential PET-MAD, first guess at the structure, which DFT may not use (10 atoms): 12 s on 4 vCPUs (AMD EPYC).", "Our DFT code, r²SCAN single point, 8 runs (10 atoms): from 11 s (192 k-points, light settings) to 29 s (192 k-points, spin-polarised, light settings) on 4 vCPUs (AMD EPYC), summing to 2.4 min.", "Our DFT code, r²SCAN single point, 4 runs (20 atoms, spin-polarised, light settings): from 17 s (98 k-points) to 31 s (96 k-points) on 16 vCPUs (AMD EPYC), summing to 87 s.", "Our DFT code, r²SCAN relaxation (10 atoms, 196 k-points, 5 steps): 29 s on 4 vCPUs (AMD EPYC).", "Our DFT code, r²SCAN relaxation (10 atoms, 432 k-points, 4 steps): 17 s on 16 vCPUs (AMD EPYC).", "Our DFT code, r²SCAN single point with band energies (10 atoms, 256 k-points, bands at 130 k-points): 13 s on 16 vCPUs (AMD EPYC).", "Our DFT code, r²SCAN single point with density of states (10 atoms, 147 k-points, 1,176-point k-mesh for the density of states): 10 s on 16 vCPUs (AMD EPYC).", "Our DFT code, r²SCAN+SOC single point with density of states (10 atoms, 147 k-points, 1,176-point k-mesh for the density of states): 37 s on 16 vCPUs (AMD EPYC).", "Together these used 56 vCPU-minutes."]}}